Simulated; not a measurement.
{"formula": "ZrAg9", "space_group": "C2/m", "property": "electric field gradients and quadrupole couplings", "method": {"name": "r²SCAN", "program": "dft", "known_error": "In our tests on 74 crystals, 83 quadrupole couplings of various elements lay typically 10% from the measured ones, and within 25% four times in five, though small ones can be far off."}, "notes": ["The gradients are for atoms at rest. Vzz is the tensor's principal value of largest size. A coupling is the size of eQVzz/h, for the isotope's tabulated quadrupole moment Q (Stone, IAEA, INDC(NDS)-0833, 2021). A site's number counts its element's sites in the structure's order."], "caution": "Some of these results are doubtful; see the notes after them.", "values": {"sites": {"Zr": {"Vzz_1e21_V_per_m2": -4.7, "asymmetry": 0.83, "Vzz_axis": "along b", "isotope": "91Zr", "quadrupole_coupling_size_MHz": 20.0, "highest_NQR_line_MHz": 5.44}, "Ag1": {"Vzz_1e21_V_per_m2": -1.22, "asymmetry": 0.1}, "Ag2": {"Vzz_1e21_V_per_m2": 2.33, "asymmetry": 0.37}, "Ag3": {"Vzz_1e21_V_per_m2": 1.93, "asymmetry": 0.76}, "Ag4": {"Vzz_1e21_V_per_m2": -3.22, "asymmetry": 0.96}, "Ag5": {"Vzz_1e21_V_per_m2": 2.22, "asymmetry": 0.67}}}, "structure": {"cell": {"a": 9.219, "b": 4.084, "c": 9.404, "beta": 91.18}, "sites": [["Zr", "2a", 0, 0, 0], ["Ag", "2d", 0, 0.5, 0.5], ["Ag", "4i", 0.0996, 0, 0.3045], ["Ag", "4i", 0.2014, 0, 0.5995], ["Ag", "4i", 0.2989, 0, 0.8987], ["Ag", "4i", 0.401, 0, 0.2045]], "relaxed_in": "r²SCAN", "starting_structure": "a calculated one, made by putting other elements into a structure from the Materials Project or the Crystallography Open Database and relaxing it with the learned potential PET-OMat"}, "ground_state": {"method": "r²SCAN", "program": "dft", "energy_above_hull_meV_per_atom": 33, "magnetic_order": "none"}, "notes_on_the_results": {"notes": ["At Ag1, Ag2, Ag3, Ag4 and Ag5, a coarser mesh of k-points may change the gradient by up to a quarter, or by 0.04 × 10²¹ V/m² where it is small.", "Where the asymmetry is near 1, Vzz's sign and axis say little."]}, "run_times": {"this_property": ["r²SCAN single point with electric field gradients, 2 runs (10 atoms): 21 s (1,176 k-points) and 52 s (2,430 k-points) on 16 vCPUs (AMD EPYC)."]}}